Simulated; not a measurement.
{"formula": "KNaCeBr6", "space_group": "P4_2nm", "property": "refractive index and optical absorption", "method": {"name": "r²SCAN+rVV10 by independent particles, moved to HSE06's gap, without excitons, local fields, phonons or spin–orbit coupling", "program": "dft", "known_error": "In our tests on 54 crystals with direct gaps over 1.2 eV, it missed the refractive index measured below the gap by 3% on average, while Abbe numbers were about a quarter too high, and absorption near the edge was often only half the measured."}, "notes": ["r²SCAN+rVV10 misplaces the f levels of Ce, so the transitions from or to them are unreliable.", "The onsets share the error of HSE06's gap. In our three tests on gaps that end in an empty f level, HSE06 without spin–orbit coupling lay 0 to 1.1 eV above the measured optical gap.", "The remaining notes are on the crystal's structure and ground state.", "r²SCAN leaves the 4f electron of trivalent Ce at the Fermi level, which can make an insulator a metal. A partly filled 4f shell has several states in r²SCAN, and a calculation can end in one that is up to 0.1 eV per atom above the lowest.", "The gap of a halide in r²SCAN+rVV10 is typically 25 to 35% too narrow, by our tests."], "caution": "Some of these results are doubtful; see the notes after them.", "values": {"refractive_index_at_long_wavelengths": 1.83, "electronic_permittivity": 3.34, "refractive_index_at_589_nm": 1.96, "refractive_index_at_589_nm_by_polarisation": {"across c": 1.96, "along c": 1.97}, "birefringence_at_long_wavelengths": 0.015, "birefringence_at_589_nm": 0.01, "abbe_number": null, "onset_of_direct_absorption_at_1_per_μm_eV": 2.49, "onset_above_band_gap_eV": 0.18, "onset_of_direct_absorption_at_10_per_μm_eV": 2.81, "direct_absorption_at_589_nm_per_μm": 0, "efficiency_of_an_ideal_solar_cell_0.5_μm_thick_by_direct_absorption_percent": 11.8}, "structure": {"cell": {"a": 7.007, "c": 13.28}, "sites": [["K", "2a", 0, 0, 0], ["Na", "2a", 0, 0, 0.3315], ["Ce", "2a", 0, 0, 0.6647], ["Br", "4c", 0.1839, 0.1839, 0.5056], ["Br", "4c", 0.2027, 0.2027, 0.81], ["Br", "4c", 0.2194, 0.2194, 0.1769]], "relaxed_in": "r²SCAN+rVV10", "starting_structure": "a calculated one from the Alexandria database"}, "ground_state": {"method": "r²SCAN+rVV10", "program": "dft", "energy_above_hull_meV_per_atom": 41, "magnetic_order": "none"}, "notes_on_the_results": {"notes": ["Every transition is moved up by 1.16 eV, which makes the least direct gap 2.32 eV, as in HSE06. That is also its band gap, to within 0.02 eV.", "The transition across r²SCAN+rVV10's least direct gap, at Γ, is forbidden or nearly so: its Kane energy 2|p|²/m is under 0.01 eV. No transition at that point up to 3.0 eV higher has a mean Kane energy of 1 eV.", "The polarisations' onsets lie close together: their spread, from where one reaches 1 per μm to where all do, is 0.01 eV.", "Up to 9 eV, the mean ε₂, smoothed by 0.1 eV, has peaks of 2.2 at 3.0 eV, 2.9 at 4.8 eV and 4.7 at 6.8 eV.", "The mean index rises by 0.2664 from 656 to 486 nm, for an Abbe number of 3.6, which doesn't count, since the crystal absorbs at or near those wavelengths.", "Sunlight (AM1.5G) offers 8.8 mA/cm² above the band gap of 2.31 eV, of which a film 500 nm thick on a mirror, with no reflection at its front, absorbs 6.4. With only the radiative loss of a perfect absorber with that gap, a film's efficiency would be 11.8%.", "Spin–orbit coupling, which is left out, narrows the band gap by 0.08 eV, and may move the onsets by as much.", "The remaining notes are on the crystal's structure and ground state.", "Its Ce comes out tetravalent, with no moment, which is doubtful in a compound without N, O, F or Cl: in our tests Ce was trivalent in all 30 such compounds that had a gap and a measured structure, though most of their formulas ask for that. So the real crystal, if it exists, may have moments on Ce, and then a narrower gap or none, whatever the method's usual error."]}, "run_times": {"this_property": ["HSE06 single point with band energies (18 atoms, 32 k-points, bands at 1 k-point): 2.4 min on 32 vCPUs (Intel Xeon).", "r²SCAN+rVV10 single point with independent-particle optics (18 atoms, 36 k-points, 18-point k-mesh for the optics, 207 bands, k·p interpolation between the k-points): 2.0 min on 4 vCPUs (Intel Xeon).", "r²SCAN+rVV10 single point with independent-particle optics (18 atoms, 36 k-points, 1 k-point for the optics, 55 empty bands): 97 s on 4 vCPUs (Intel Xeon).", "Together these used 92 vCPU-minutes."]}}